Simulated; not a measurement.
{"formula": "Ca20Ge9Si3O44", "space_group": "P1", "property": "electric field gradients and quadrupole couplings", "method": {"name": "r²SCAN", "program": "dft", "known_error": "In our tests on 74 crystals, 83 quadrupole couplings of various elements lay typically 10% from the measured ones, and within 25% four times in five, though small ones can be far off."}, "notes": ["The gradients are for atoms at rest. Vzz is the tensor's principal value of largest size. A coupling is the size of eQVzz/h, for the isotope's tabulated quadrupole moment Q (Stone, IAEA, INDC(NDS)-0833, 2021). A site's number counts its element's sites in the structure's order.", "The remaining notes are on the crystal's structure and ground state.", "The gap in r²SCAN is typically 20 to 30% too narrow, by our tests."], "caution": "Some of these results are doubtful; see the notes after them.", "structure": {"cell": {"a": 6.932, "b": 12.5, "c": 13.377, "alpha": 115.28, "beta": 101.32, "gamma": 91.67}, "sites": [["Ca", "1a", 0, 0, 0], ["Ca", "1a", -0.0005, 0.499, 0.5002], ["Ca", "1a", 0.0265, 0.2526, 0.7667], ["Ca", "1a", 0.0336, 0.7541, 0.2684], ["Ca", "1a", 0.1779, 0.6821, 0.917], ["Ca", "1a", 0.1785, 0.1825, 0.4201], ["Ca", "1a", 0.2498, 0.0124, 0.7868], ["Ca", "1a", 0.2536, 0.5117, 0.2864], ["Ca", "1a", 0.4001, 0.4372, 0.9352], ["Ca", "1a", 0.3985, 0.9418, 0.4411], ["Ca", "1a", 0.429, 0.1952, 0.2057], ["Ca", "1a", 0.4279, 0.6945, 0.7054], ["Ca", "1a", 0.6422, 0.1985, 0.9504], ["Ca", "1a", 0.641, 0.6974, 0.4524], ["Ca", "1a", 0.7149, 0.2404, 0.4941], ["Ca", "1a", 0.7174, 0.7414, 0.9932], ["Ca", "1a", 0.714, 0.9541, 0.7128], ["Ca", "1a", 0.7183, 0.4518, 0.2132], ["Ca", "1a", 0.7848, 0.4953, 0.7565], ["Ca", "1a", 0.7859, -0.0027, 0.2559], ["Ge", "1a", 0.1667, 0.2719, 1.0068], ["Ge", "1a", 0.1658, 0.7721, 0.5081], ["Ge", "1a", 0.2572, 0.926, 0.1995], ["Ge", "1a", 0.2594, 0.4216, 0.6979], ["Ge", "1a", 0.5111, 0.4465, 0.4698], ["Ge", "1a", 0.5108, 0.9479, 0.969], ["Ge", "1a", 0.5188, 0.7058, 0.1755], ["Ge", "1a", 0.9177, 0.7468, 0.7369], ["Ge", "1a", 0.9196, 0.2464, 0.2371], ["Si", "1a", 0.5192, 0.2079, 0.6751], ["Si", "1a", 0.9088, 0.4862, 0.031], ["Si", "1a", 0.9066, 0.9854, 0.5306], ["O", "1a", 0.0058, 0.4003, 0.3043], ["O", "1a", 0.0028, 0.9008, 0.8042], ["O", "1a", 0.0702, 0.3933, 0.9745], ["O", "1a", 0.0693, 0.8932, 0.4747], ["O", "1a", 0.0913, 0.6491, 0.6918], ["O", "1a", 0.0922, 0.1482, 0.1914], ["O", "1a", 0.1101, 0.3521, 0.5631], ["O", "1a", 0.1113, 0.8533, 0.0636], ["O", "1a", 0.1209, 0.9677, 0.3056], ["O", "1a", 0.1201, 0.4611, 0.8024], ["O", "1a", 0.3058, 0.2316, 0.9018], ["O", "1a", 0.3054, 0.7314, 0.4034], ["O", "1a", 0.316, 0.3403, 0.1417], ["O", "1a", 0.3163, 0.8421, 0.6427], ["O", "1a", 0.3371, 0.0459, 0.0137], ["O", "1a", 0.3378, 0.545, 0.514], ["O", "1a", 0.3482, 0.8059, 0.2362], ["O", "1a", 0.3567, 0.3003, 0.7307], ["O", "1a", 0.426, 0.2926, 0.4023], ["O", "1a", 0.4264, 0.7939, 0.9013], ["O", "1a", 0.4309, 0.6363, 0.028], ["O", "1a", 0.4338, 0.1411, 0.5376], ["O", "1a", 0.4631, 0.031, 0.2506], ["O", "1a", 0.4615, 0.5297, 0.7511], ["O", "1a", 0.5487, 0.1208, 0.7361], ["O", "1a", 0.5461, 0.6136, 0.2419], ["O", "1a", 0.5887, 0.4861, 0.37], ["O", "1a", 0.5856, 0.9891, 0.8692], ["O", "1a", 0.7006, 0.9034, 0.5103], ["O", "1a", 0.7025, 0.4048, 0.0115], ["O", "1a", 0.7041, 0.2411, 0.1394], ["O", "1a", 0.7013, 0.7421, 0.6405], ["O", "1a", 0.7264, 0.4522, 0.5677], ["O", "1a", 0.7265, 0.9534, 0.0663], ["O", "1a", 0.7256, 0.2895, 0.6959], ["O", "1a", 0.7391, 0.7925, 0.1954], ["O", "1a", 0.844, 0.2067, 0.3374], ["O", "1a", 0.8431, 0.7054, 0.8365], ["O", "1a", 0.8758, 0.0727, 0.4699], ["O", "1a", 0.8776, 0.5725, 0.9692], ["O", "1a", 0.9645, 0.1635, 0.9523], ["O", "1a", 0.9639, 0.6641, 0.4555], ["O", "1a", 0.9928, 0.0527, 0.6683], ["O", "1a", 0.9959, 0.5538, 0.1687]], "relaxed_in": "r²SCAN", "starting_structure": "a calculated one from the Materials Project"}, "values": {"sites": {"Ca1": {"Vzz_1e21_V_per_m2": -2.94, "asymmetry": 0.18, "isotope": "43Ca", "quadrupole_coupling_size_MHz": 2.9, "highest_NQR_line_MHz": 0.62}, "Ca2": {"Vzz_1e21_V_per_m2": -2.82, "asymmetry": 0.24, "isotope": "43Ca", "quadrupole_coupling_size_MHz": 2.79, "highest_NQR_line_MHz": 0.593}, "Ca3": {"Vzz_1e21_V_per_m2": 6.15, "asymmetry": 0.36, "isotope": "43Ca", "quadrupole_coupling_size_MHz": 6.06, "highest_NQR_line_MHz": 1.28}, "Ca4": {"Vzz_1e21_V_per_m2": 5.83, "asymmetry": 0.39, "isotope": "43Ca", "quadrupole_coupling_size_MHz": 5.76, "highest_NQR_line_MHz": 1.21}, "Ca5": {"Vzz_1e21_V_per_m2": 2.35, "asymmetry": 0.54, "isotope": "43Ca", "quadrupole_coupling_size_MHz": 2.31, "highest_NQR_line_MHz": 0.481}, "Ca6": {"Vzz_1e21_V_per_m2": 2.55, "asymmetry": 0.41, "isotope": "43Ca", "quadrupole_coupling_size_MHz": 2.51, "highest_NQR_line_MHz": 0.529}, "Ca7": {"Vzz_1e21_V_per_m2": 2.21, "asymmetry": 0.43, "isotope": "43Ca", "quadrupole_coupling_size_MHz": 2.18, "highest_NQR_line_MHz": 0.458}, "Ca8": {"Vzz_1e21_V_per_m2": 2.02, "asymmetry": 0.59, "isotope": "43Ca", "quadrupole_coupling_size_MHz": 1.99, "highest_NQR_line_MHz": 0.412}, "Ca9": {"Vzz_1e21_V_per_m2": 6.15, "asymmetry": 0.39, "isotope": "43Ca", "quadrupole_coupling_size_MHz": 6.06, "highest_NQR_line_MHz": 1.28}, "Ca10": {"Vzz_1e21_V_per_m2": 5.99, "asymmetry": 0.39, "isotope": "43Ca", "quadrupole_coupling_size_MHz": 5.91, "highest_NQR_line_MHz": 1.25}, "Ca11": {"Vzz_1e21_V_per_m2": -2.86, "asymmetry": 0.19, "isotope": "43Ca", "quadrupole_coupling_size_MHz": 2.82, "highest_NQR_line_MHz": 0.602}, "Ca12": {"Vzz_1e21_V_per_m2": -2.91, "asymmetry": 0.23, "isotope": "43Ca", "quadrupole_coupling_size_MHz": 2.87, "highest_NQR_line_MHz": 0.612}, "Ca13": {"Vzz_1e21_V_per_m2": 2.94, "asymmetry": 0.2, "isotope": "43Ca", "quadrupole_coupling_size_MHz": 2.9, "highest_NQR_line_MHz": 0.62}, "Ca14": {"Vzz_1e21_V_per_m2": 2.92, "asymmetry": 0.19, "isotope": "43Ca", "quadrupole_coupling_size_MHz": 2.89, "highest_NQR_line_MHz": 0.616}, "Ca15": {"Vzz_1e21_V_per_m2": 3.91, "asymmetry": 0.58, "isotope": "43Ca", "quadrupole_coupling_size_MHz": 3.85, "highest_NQR_line_MHz": 0.797}, "Ca16": {"Vzz_1e21_V_per_m2": 3.82, "asymmetry": 0.47, "isotope": "43Ca", "quadrupole_coupling_size_MHz": 3.77, "highest_NQR_line_MHz": 0.79}, "Ca17": {"Vzz_1e21_V_per_m2": 3.95, "asymmetry": 0.46, "isotope": "43Ca", "quadrupole_coupling_size_MHz": 3.9, "highest_NQR_line_MHz": 0.817}, "Ca18": {"Vzz_1e21_V_per_m2": 4.0, "asymmetry": 0.67, "isotope": "43Ca", "quadrupole_coupling_size_MHz": 3.94, "highest_NQR_line_MHz": 0.804}, "Ca19": {"Vzz_1e21_V_per_m2": 2.91, "asymmetry": 0.24, "isotope": "43Ca", "quadrupole_coupling_size_MHz": 2.87, "highest_NQR_line_MHz": 0.612}, "Ca20": {"Vzz_1e21_V_per_m2": 3.14, "asymmetry": 0.27, "isotope": "43Ca", "quadrupole_coupling_size_MHz": 3.1, "highest_NQR_line_MHz": 0.66}, "Ge1": {"Vzz_1e21_V_per_m2": 14.3, "asymmetry": 0.74, "isotope": "73Ge", "quadrupole_coupling_size_MHz": 67.6, "highest_NQR_line_MHz": 10.8}, "Ge2": {"Vzz_1e21_V_per_m2": 14.6, "asymmetry": 0.7, "isotope": "73Ge", "quadrupole_coupling_size_MHz": 69.2, "highest_NQR_line_MHz": 11.1}, "Ge3": {"Vzz_1e21_V_per_m2": 15.0, "asymmetry": 0.62, "isotope": "73Ge", "quadrupole_coupling_size_MHz": 71.3, "highest_NQR_line_MHz": 11.5}, "Ge4": {"Vzz_1e21_V_per_m2": 14.8, "asymmetry": 0.68, "isotope": "73Ge", "quadrupole_coupling_size_MHz": 70.3, "highest_NQR_line_MHz": 11.3}, "Ge5": {"Vzz_1e21_V_per_m2": -5.6, "asymmetry": 0.28, "isotope": "73Ge", "quadrupole_coupling_size_MHz": 26.6, "highest_NQR_line_MHz": 4.4}, "Ge6": {"Vzz_1e21_V_per_m2": -5.84, "asymmetry": 0.33, "isotope": "73Ge", "quadrupole_coupling_size_MHz": 27.7, "highest_NQR_line_MHz": 4.57}, "Ge7": {"Vzz_1e21_V_per_m2": -6.98, "asymmetry": 0.91, "isotope": "73Ge", "quadrupole_coupling_size_MHz": 33.1, "highest_NQR_line_MHz": 5.12}, "Ge8": {"Vzz_1e21_V_per_m2": -5.88, "asymmetry": 0.32, "isotope": "73Ge", "quadrupole_coupling_size_MHz": 27.8, "highest_NQR_line_MHz": 4.6}, "Ge9": {"Vzz_1e21_V_per_m2": -5.68, "asymmetry": 0.26, "isotope": "73Ge", "quadrupole_coupling_size_MHz": 26.9, "highest_NQR_line_MHz": 4.46}, "Si1": {"Vzz_1e21_V_per_m2": -2.63, "asymmetry": 0.96}, "Si2": {"Vzz_1e21_V_per_m2": -2.68, "asymmetry": 0.9}, "Si3": {"Vzz_1e21_V_per_m2": -2.65, "asymmetry": 0.94}, "O1": {"Vzz_1e21_V_per_m2": 8.23, "asymmetry": 0.09, "Vzz_axis": "towards a neighbouring Ge", "isotope": "17O", "quadrupole_coupling_size_MHz": 5.09, "highest_NQR_line_MHz": 1.53}, "O2": {"Vzz_1e21_V_per_m2": 8.2, "asymmetry": 0.09, "Vzz_axis": "towards a neighbouring Ge", "isotope": "17O", "quadrupole_coupling_size_MHz": 5.07, "highest_NQR_line_MHz": 1.52}, "O3": {"Vzz_1e21_V_per_m2": 7.21, "asymmetry": 0.47, "Vzz_axis": "at 31° to its shortest bond (to Si)", "isotope": "17O", "quadrupole_coupling_size_MHz": 4.46, "highest_NQR_line_MHz": 1.29}, "O4": {"Vzz_1e21_V_per_m2": 7.15, "asymmetry": 0.49, "Vzz_axis": "at 31° to its shortest bond (to Si)", "isotope": "17O", "quadrupole_coupling_size_MHz": 4.43, "highest_NQR_line_MHz": 1.27}, "O5": {"Vzz_1e21_V_per_m2": 9.5, "asymmetry": 0.16, "Vzz_axis": "towards a neighbouring Ge", "isotope": "17O", "quadrupole_coupling_size_MHz": 5.88, "highest_NQR_line_MHz": 1.76}, "O6": {"Vzz_1e21_V_per_m2": 9.51, "asymmetry": 0.15, "Vzz_axis": "towards a neighbouring Ge", "isotope": "17O", "quadrupole_coupling_size_MHz": 5.89, "highest_NQR_line_MHz": 1.76}, "O7": {"Vzz_1e21_V_per_m2": 10.1, "asymmetry": 0.09, "Vzz_axis": "towards a neighbouring Ge", "isotope": "17O", "quadrupole_coupling_size_MHz": 6.26, "highest_NQR_line_MHz": 1.87}, "O8": {"Vzz_1e21_V_per_m2": 10.2, "asymmetry": 0.05, "Vzz_axis": "towards a neighbouring Ge", "isotope": "17O", "quadrupole_coupling_size_MHz": 6.33, "highest_NQR_line_MHz": 1.9}, "O9": {"Vzz_1e21_V_per_m2": 7.16, "asymmetry": 0.03, "Vzz_axis": "towards a neighbouring Ge", "isotope": "17O", "quadrupole_coupling_size_MHz": 4.43, "highest_NQR_line_MHz": 1.33}, "O10": {"Vzz_1e21_V_per_m2": 6.96, "asymmetry": 0.08, "Vzz_axis": "towards a neighbouring Ge", "isotope": "17O", "quadrupole_coupling_size_MHz": 4.31, "highest_NQR_line_MHz": 1.29}, "O11": {"Vzz_1e21_V_per_m2": 6.93, "asymmetry": 0.04, "Vzz_axis": "towards a neighbouring Ge", "isotope": "17O", "quadrupole_coupling_size_MHz": 4.29, "highest_NQR_line_MHz": 1.29}, "O12": {"Vzz_1e21_V_per_m2": 6.96, "asymmetry": 0.08, "Vzz_axis": "towards a neighbouring Ge", "isotope": "17O", "quadrupole_coupling_size_MHz": 4.31, "highest_NQR_line_MHz": 1.29}, "O13": {"Vzz_1e21_V_per_m2": 10.2, "asymmetry": 0.06, "Vzz_axis": "towards a neighbouring Ge", "isotope": "17O", "quadrupole_coupling_size_MHz": 6.34, "highest_NQR_line_MHz": 1.9}, "O14": {"Vzz_1e21_V_per_m2": 10.1, "asymmetry": 0.08, "Vzz_axis": "towards a neighbouring Ge", "isotope": "17O", "quadrupole_coupling_size_MHz": 6.28, "highest_NQR_line_MHz": 1.88}, "O15": {"Vzz_1e21_V_per_m2": 9.48, "asymmetry": 0.14, "Vzz_axis": "towards a neighbouring Ge", "isotope": "17O", "quadrupole_coupling_size_MHz": 5.87, "highest_NQR_line_MHz": 1.75}, "O16": {"Vzz_1e21_V_per_m2": 9.48, "asymmetry": 0.13, "Vzz_axis": "towards a neighbouring Ge", "isotope": "17O", "quadrupole_coupling_size_MHz": 5.87, "highest_NQR_line_MHz": 1.75}, "O17": {"Vzz_1e21_V_per_m2": 8.23, "asymmetry": 0.53, "Vzz_axis": "at 22° to its shortest bond (to Ge)", "isotope": "17O", "quadrupole_coupling_size_MHz": 5.09, "highest_NQR_line_MHz": 1.46}, "O18": {"Vzz_1e21_V_per_m2": 7.15, "asymmetry": 0.45, "Vzz_axis": "at 31° to its shortest bond (to Si)", "isotope": "17O", "quadrupole_coupling_size_MHz": 4.43, "highest_NQR_line_MHz": 1.28}, "O19": {"Vzz_1e21_V_per_m2": 8.15, "asymmetry": 0.08, "Vzz_axis": "towards a neighbouring Ge", "isotope": "17O", "quadrupole_coupling_size_MHz": 5.04, "highest_NQR_line_MHz": 1.51}, "O20": {"Vzz_1e21_V_per_m2": 8.18, "asymmetry": 0.08, "Vzz_axis": "towards a neighbouring Ge", "isotope": "17O", "quadrupole_coupling_size_MHz": 5.07, "highest_NQR_line_MHz": 1.52}, "O21": {"Vzz_1e21_V_per_m2": 8.31, "asymmetry": 0.06, "Vzz_axis": "towards a neighbouring Ge", "isotope": "17O", "quadrupole_coupling_size_MHz": 5.14, "highest_NQR_line_MHz": 1.54}, "O22": {"Vzz_1e21_V_per_m2": 4.23, "asymmetry": 0.12, "Vzz_axis": "towards a neighbouring Si", "isotope": "17O", "quadrupole_coupling_size_MHz": 2.62, "highest_NQR_line_MHz": 0.783}, "O23": {"Vzz_1e21_V_per_m2": 9.76, "asymmetry": 0.09, "Vzz_axis": "towards a neighbouring Ge", "isotope": "17O", "quadrupole_coupling_size_MHz": 6.04, "highest_NQR_line_MHz": 1.81}, "O24": {"Vzz_1e21_V_per_m2": 9.78, "asymmetry": 0.11, "Vzz_axis": "towards a neighbouring Ge", "isotope": "17O", "quadrupole_coupling_size_MHz": 6.06, "highest_NQR_line_MHz": 1.81}, "O25": {"Vzz_1e21_V_per_m2": 4.06, "asymmetry": 0.43, "Vzz_axis": "towards a neighbouring Si", "isotope": "17O", "quadrupole_coupling_size_MHz": 2.51, "highest_NQR_line_MHz": 0.729}, "O26": {"Vzz_1e21_V_per_m2": 9.0, "asymmetry": 0.22, "Vzz_axis": "towards a neighbouring Ge", "isotope": "17O", "quadrupole_coupling_size_MHz": 5.57, "highest_NQR_line_MHz": 1.66}, "O27": {"Vzz_1e21_V_per_m2": 6.97, "asymmetry": 0.18, "Vzz_axis": "towards a neighbouring Ge", "isotope": "17O", "quadrupole_coupling_size_MHz": 4.32, "highest_NQR_line_MHz": 1.29}, "O28": {"Vzz_1e21_V_per_m2": 7.11, "asymmetry": 0.18, "Vzz_axis": "towards a neighbouring Ge", "isotope": "17O", "quadrupole_coupling_size_MHz": 4.4, "highest_NQR_line_MHz": 1.31}, "O29": {"Vzz_1e21_V_per_m2": 4.13, "asymmetry": 0.17, "Vzz_axis": "towards a neighbouring Si", "isotope": "17O", "quadrupole_coupling_size_MHz": 2.56, "highest_NQR_line_MHz": 0.762}, "O30": {"Vzz_1e21_V_per_m2": 4.16, "asymmetry": 0.16, "Vzz_axis": "towards a neighbouring Si", "isotope": "17O", "quadrupole_coupling_size_MHz": 2.57, "highest_NQR_line_MHz": 0.768}, "O31": {"Vzz_1e21_V_per_m2": 8.14, "asymmetry": 0.12, "Vzz_axis": "towards a neighbouring Ge", "isotope": "17O", "quadrupole_coupling_size_MHz": 5.04, "highest_NQR_line_MHz": 1.51}, "O32": {"Vzz_1e21_V_per_m2": 8.13, "asymmetry": 0.09, "Vzz_axis": "towards a neighbouring Ge", "isotope": "17O", "quadrupole_coupling_size_MHz": 5.04, "highest_NQR_line_MHz": 1.51}, "O33": {"Vzz_1e21_V_per_m2": 8.12, "asymmetry": 0.09, "Vzz_axis": "towards a neighbouring Ge", "isotope": "17O", "quadrupole_coupling_size_MHz": 5.03, "highest_NQR_line_MHz": 1.51}, "O34": {"Vzz_1e21_V_per_m2": 8.16, "asymmetry": 0.11, "Vzz_axis": "towards a neighbouring Ge", "isotope": "17O", "quadrupole_coupling_size_MHz": 5.05, "highest_NQR_line_MHz": 1.51}, "O35": {"Vzz_1e21_V_per_m2": 4.13, "asymmetry": 0.17, "Vzz_axis": "towards a neighbouring Si", "isotope": "17O", "quadrupole_coupling_size_MHz": 2.56, "highest_NQR_line_MHz": 0.762}, "O36": {"Vzz_1e21_V_per_m2": 8.01, "asymmetry": 0.08, "Vzz_axis": "towards a neighbouring Ge", "isotope": "17O", "quadrupole_coupling_size_MHz": 4.96, "highest_NQR_line_MHz": 1.49}, "O37": {"Vzz_1e21_V_per_m2": 7.24, "asymmetry": 0.17, "Vzz_axis": "towards a neighbouring Ge", "isotope": "17O", "quadrupole_coupling_size_MHz": 4.48, "highest_NQR_line_MHz": 1.34}, "O38": {"Vzz_1e21_V_per_m2": 7.13, "asymmetry": 0.17, "Vzz_axis": "towards a neighbouring Ge", "isotope": "17O", "quadrupole_coupling_size_MHz": 4.41, "highest_NQR_line_MHz": 1.32}, "O39": {"Vzz_1e21_V_per_m2": 4.12, "asymmetry": 0.44, "Vzz_axis": "towards a neighbouring Si", "isotope": "17O", "quadrupole_coupling_size_MHz": 2.55, "highest_NQR_line_MHz": 0.739}, "O40": {"Vzz_1e21_V_per_m2": 4.16, "asymmetry": 0.42, "Vzz_axis": "towards a neighbouring Si", "isotope": "17O", "quadrupole_coupling_size_MHz": 2.58, "highest_NQR_line_MHz": 0.749}, "O41": {"Vzz_1e21_V_per_m2": 9.72, "asymmetry": 0.12, "Vzz_axis": "towards a neighbouring Ge", "isotope": "17O", "quadrupole_coupling_size_MHz": 6.02, "highest_NQR_line_MHz": 1.8}, "O42": {"Vzz_1e21_V_per_m2": 9.78, "asymmetry": 0.11, "Vzz_axis": "towards a neighbouring Ge", "isotope": "17O", "quadrupole_coupling_size_MHz": 6.06, "highest_NQR_line_MHz": 1.81}, "O43": {"Vzz_1e21_V_per_m2": 4.27, "asymmetry": 0.11, "Vzz_axis": "towards a neighbouring Si", "isotope": "17O", "quadrupole_coupling_size_MHz": 2.65, "highest_NQR_line_MHz": 0.792}, "O44": {"Vzz_1e21_V_per_m2": 4.24, "asymmetry": 0.12, "Vzz_axis": "towards a neighbouring Si", "isotope": "17O", "quadrupole_coupling_size_MHz": 2.63, "highest_NQR_line_MHz": 0.785}}}, "ground_state": {"method": "r²SCAN", "program": "dft", "energy_above_hull_meV_per_atom": 12, "magnetic_order": "none"}, "notes_on_the_results": {"notes": ["By Löwdin's projections, O13's p orbital along the axis of Vzz holds 1.52 electrons, and the two across it 1.77 each on average; O14's p orbital along the axis of Vzz holds 1.52 electrons, and the two across it 1.77 each on average; O8's p orbital along the axis of Vzz holds 1.52 electrons, and the two across it 1.77 each on average. These counts move charge from anions to cations, so they compare only between sites with like neighbours, and to about 0.03 electron. In our tests such counts followed large changes of a gradient, but not always those of about 10%.", "Where the asymmetry is near 1, Vzz's sign and axis say little."]}, "run_times": {"this_property": ["r²SCAN single point with electric field gradients (76 atoms, 48 k-points): 79 s on 16 vCPUs (AMD EPYC).", "r²SCAN single point (76 atoms, 48 k-points): 5.0 min on 16 vCPUs (Intel Xeon).", "Together these used 1.7 vCPU-hours."]}}